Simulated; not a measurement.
{"property": "XPS core-level shifts at a defect", "host": "germanium", "formula": "Ge", "space_group": "Fd-3m", "defect": "In on a site of Ge", "symbol": "In_Ge(-1)", "charge": -1, "series": ["Core-level shifts of the host's atoms around a guest on a site of Ge in germanium"], "method": "Every value is calculated by DFT, and not measured, in the plane-wave PAW program VASP 6.6.1. The cell has 216 sites, on the measured lattice (at 298 K, doi:10.1107/S0021889875010965), with one mean-value k-point, a cutoff of 410 eV, a finer grid for the density than usual and the PAW files Ge_GW and In_d. The Ge that gets a hole has Ge_d_GW instead, whose d shell is in the valence, both with the hole and without, but not in the relaxation or the table of atoms. The start is the lowest state of this charge in an earlier search of many sites, shapes and spins, in r²SCAN and HSE06. Its relaxation is in the meta-GGA r²SCAN, as a closed shell. That state's bonds, charges and core levels are used to choose at most three atoms, within 5.5 Å of the defect. On that structure, r²SCAN, the screened hybrid HSE06 and the GGA PBEsol give each one's binding energy as the difference of two total energies (ΔSCF), without and with a whole core hole. Its electron leaves the cell, the valence electrons relax, and the atoms and the other core electrons are held. The hole has no spin, and there is no spin–orbit coupling. Such an energy holds a constant of the PAW file, so only its shift is given, from a reference in the same supercell. Our own code aligns each cell with the perfect one by its far atoms' core levels, and takes out the potential of a charged defect's images, as Kumagai and Oba's point charges (Phys. Rev. B 89, 195205) in the crystal's calculated static permittivity. Bader charges are from critic2, with the smooth valence density summed in the whole density's basins, so they can differ from all-electron ones. The warm-ups start from neutral atoms' density, which in a charged cell draws a harmless warning from VASP's mixer (BRMIX).", "definitions": "A positive shift is to a higher binding energy. It's that between two peaks of one sample, with one Fermi level, in the limit of few defects. A defect that moves the Fermi level also moves all the peaks together, which isn't counted. A charged defect's own potential is counted, with no screening by free carriers or by a nearby defect of the other sign. The initial-state part is from the Kohn–Sham core level in the ground state, and the screening part is the rest, which is negative where the electrons screen the hole better than at the reference. The final state is the one that an SCF with a closed shell reached, and there are no satellites, widths or intensities. Few atoms lie beside a dilute defect, so a shift doesn't show that its peak could be seen. A small v is a vacancy.", "lab_check": "This method missed its lab check, whose mark was a mean miss of 25%. On 36 shifts of a host's atom with one or two known bonds changed, r²SCAN's mean miss was 0.63 eV, or 56% of the measured shifts' mean size (59% in HSE06 and 52% in PBEsol). Of the 34 that were measured at 0.3 eV or more, it gave 33 the right sign and 1 almost no shift, but it gave the smaller shift of Si–H in silicon the wrong sign. All are lines of O, C, Si, Ge or As, so no metal's line was checked, and none was measured at a lone defect in a bulk crystal. They are of the same bond at a surface, at an interface or in a film, where its strain, screening and charge differ. Our shift was too large in 13 of the 14 where our defect was charged (mostly O–H), and too small in 15 of the 22 where it was neutral. On 6 shifts between two forms of a guest, mostly in heavily doped or implanted samples, r²SCAN's mean miss was 2.55 eV (89%), with every sign right. Most of that miss is from two shifts in SiO₂ between forms of opposite charge, which it made about 2.5 times too large.", "known_error": "In our tests in r²SCAN, a cell about twice as large moved 35 shifts at 16 charged defects by a mean 0.02 eV (1.5% of their mean size) and at most 0.08, and 12 shifts at 6 neutral ones by a mean 0.04 eV (6%) and at most 0.15, at a deep defect in silicon. A cutoff of 600 eV with harder PAW files for the light elements moved 20 shifts by a mean 0.01 eV (0.7%). Like atoms' core levels in the perfect cells differ by up to 0.04 eV, and mostly by under 0.01, so a shift of under 0.1 eV means little. Searching 61 defects again, with three times the random moves, found a lower state at 7 of their 183 stable charges (4%).", "notes": ["In's own line isn't given, as this defect is the reference for In's other forms in this crystal.", "With one k-point, atoms that should be alike beside a deep defect in silicon can differ in their places and shifts, and the most shifted of them is the one given. This host's narrow gap probably gives it the same error."], "lines": [{"line": "Ge 2p", "atom": "Ge2", "which": "the Ge whose bonds the defect changes most, or one of several such, which is on or near a site of its own, 2.6 Å from the nearest part of the defect", "neighbours_in_r²SCAN": "3 Ge at 2.43 Å and 1 In at 2.55 Å", "Bader_charge_in_r²SCAN_e": -0.12, "against": "the line of Ge in the perfect crystal", "shift_eV": {"r²SCAN": -0.61, "HSE06": -0.62, "PBEsol": -0.55}, "agreement_between_methods": "The three methods agree on the sign. They span 0.07 eV, or 12% of their mean size.", "parts_in_r²SCAN_eV": {"initial_state": -0.59, "screening": -0.02}, "alignment_and_images_included_in_r²SCAN_eV": -0.12, "reference_sites_in_r²SCAN": [{"neighbours": "4 Ge at 2.45 Å", "Bader_charge_e": 0.0}]}], "structure_in_r²SCAN": {"shape": "One In lies on a 4-fold site of Ge, with 4 Ge at 2.55 to 2.56 Å.", "largest_force_eV_per_Å": 0.03, "triplet_above_the_closed_shell_at_this_structure_and_k_point_eV": 0.65, "nearest_and_most_shifted_atoms": {"columns": "atom, x, y and z (Å from the defect's middle), Bader charge (e), and initial-state shift (eV; Ge 2p) from its own site in the perfect crystal, or for one of the defect's own atoms from its reference. The initial-state shifts of Ge are rough here, with the d shell frozen, which has moved them by up to 0.6 eV, or more than their size", "rows": ["In1 0.000 0.000 0.000 +0.38 –", "Ge2 1.470 1.470 1.479 -0.12 -0.67", "Ge3 1.470 -1.479 -1.470 -0.12 -0.67", "Ge4 -1.479 1.470 -1.470 -0.12 -0.67", "Ge5 -1.475 -1.476 1.475 -0.12 -0.65", "Ge6 2.847 -0.025 -2.848 +0.00 -0.25", "Ge7 2.847 2.848 0.024 +0.00 -0.25", "Ge8 -0.025 2.847 -2.848 +0.00 -0.25", "Ge9 -2.849 -0.022 2.850 +0.00 -0.25", "Ge10 -2.850 -2.850 0.022 +0.00 -0.25", "Ge11 -0.022 -2.850 2.850 +0.00 -0.25", "Ge12 2.852 0.023 2.852 +0.00 -0.25", "Ge13 0.023 2.852 2.852 +0.00 -0.25", "Ge14 -2.852 2.852 -0.023 +0.00 -0.25", "Ge15 2.852 -2.852 -0.023 +0.00 -0.25", "Ge16 -2.852 0.023 -2.852 +0.00 -0.25"]}, "primitive_cell_Å": ["0.0000 2.8289 -2.8289", "-2.8285 -2.8288 0.0000", "0.0000 2.8289 2.8289"], "supercell_matrix": [[3, 6, 3], [3, 0, 3], [3, 0, -3]], "nearest_image_Å": 17}, "run_times": ["r²SCAN relaxation in VASP, with core levels and a triplet's single point (216 atoms): 946 s on 16 vCPUs (AMD EPYC).", "r²SCAN relaxation of the perfect cell in VASP, with core levels (216 atoms): 403 s on 16 vCPUs (AMD EPYC).", "r²SCAN single point in VASP, and its Bader charges in critic2, 2 runs (216 atoms): 897 to 1,464 s each on 16 vCPUs (AMD EPYC).", "r²SCAN single points without a core hole and with each, in VASP, from a semilocal warm-up, 2 runs (216 atoms): 1,184 to 1,393 s each on 16 vCPUs (AMD EPYC).", "HSE06 single point without a core hole, in VASP, from a semilocal warm-up, 3 runs (216 atoms): 1,335 to 2,029 s each on 16 vCPUs (AMD EPYC, Intel Xeon).", "HSE06 single point with a core hole, in VASP, from a semilocal warm-up, 2 runs (216 atoms): 1,995 to 2,128 s each on 16 vCPUs (AMD EPYC).", "PBEsol single points without a core hole and with each, in VASP, from a semilocal warm-up, 2 runs (216 atoms): 379 to 779 s each on 16 vCPUs (AMD EPYC).", "PBEsol single point without a core hole, in VASP, from a semilocal warm-up (216 atoms): 180 s on 16 vCPUs (AMD EPYC)."]}